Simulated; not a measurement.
{"formula": "Bi6Ti3TeO18", "space_group": "P1", "property": "point defect", "of": {"defect": "interstitial H"}, "method": {"name": "HSE06 supercell at one k-point, with the atoms held where r²SCAN left them after a search in PBEsol, and corrected for its size", "program": "VASP 6.6.1, with our DFT code for the band gap and the permittivities, and pydefect 0.10.1 for the correction", "known_error": "Hydrogen's levels were 0.09 eV from measured ones on average in eight semiconductors, though in wide gaps it came out deep where a shallow state is also seen."}, "notes": ["Charges from +1 to −1 were calculated, in a supercell of 112 atoms whose images lie 10.8 Å apart. There, at one mean-value k-point, away from Γ, VASP relaxed eleven defect structures with PBEsol, and then, with r²SCAN, the best at each charge that the defect held. A relaxation stops, often at its first step in the second functional, once it is predicted to gain under 4 meV more in the first or 8 meV in the second, and that gain is counted. One that runs out of steps may have up to 50 meV left. The size correction (after Kumagai and Oba) uses a static permittivity of 50 to 73 by axis.", "Only its likeliest places were calculated, so a lower one may have been missed. Only the nearest neighbours are listed, so longer bonds may be left out.", "In such a compound of Bi and Ti, HSE06's gap may be too wide as well as too narrow, and the levels' depths err with it."], "caution": "Some of these results are doubtful; see the notes after them.", "structure": {"cell": {"a": 5.355, "b": 5.39, "c": 13.001, "alpha": 90.06, "beta": 101.88, "gamma": 90.17}, "sites": [["Bi", "1a", 0, 0, 0], ["Bi", "1a", 0.069, 0.4882, 0.2043], ["Bi", "1a", 0.2771, 0.4822, 0.6084], ["Bi", "1a", 0.4698, 0.5054, 0.0008], ["Bi", "1a", 0.6044, -0.0001, 0.2019], ["Bi", "1a", 0.7654, 0.0079, 0.6141], ["Ti", "1a", 0.1909, 0.0474, 0.4177], ["Ti", "1a", 0.3586, 0.0377, 0.7761], ["Ti", "1a", 0.8703, 0.5439, 0.7802], ["Te", "1a", 0.6909, 0.5577, 0.4242], ["O", "1a", 0.0495, 0.0741, 0.2794], ["O", "1a", 0.0679, 0.281, 0.7287], ["O", "1a", 0.1135, 0.7778, 0.7322], ["O", "1a", 0.2752, 0.2644, 0.098], ["O", "1a", 0.287, 0.7645, 0.0971], ["O", "1a", 0.3372, 0.0809, 0.5824], ["O", "1a", 0.3895, 0.3635, 0.4119], ["O", "1a", 0.3886, 0.0427, 0.9122], ["O", "1a", 0.4837, 0.8557, 0.4077], ["O", "1a", 0.5686, 0.3401, 0.7514], ["O", "1a", 0.6441, 0.84, 0.7543], ["O", "1a", 0.6802, 0.5479, 0.2782], ["O", "1a", 0.6973, 0.5858, 0.5755], ["O", "1a", 0.7744, 0.2676, 0.0978], ["O", "1a", 0.7858, 0.7655, 0.0991], ["O", "1a", 0.9228, 0.287, 0.4628], ["O", "1a", 0.9734, 0.5407, 0.9157], ["O", "1a", 0.9861, 0.7785, 0.452]], "relaxed_in": "r²SCAN", "starting_structure": "a guess, made by putting other elements into another crystal's structure, and relaxing or resizing it with learned potentials"}, "values": {"host_band_gap_eV": 3.75, "stable_charges": null, "transition_levels": [{"charges": "+1/-1", "above_valence_band_eV": null, "below_conduction_band_eV": null}]}, "ground_state": {"method": "r²SCAN", "program": "our DFT code", "energy_above_hull_meV_per_atom": 0, "magnetic_order": "none"}, "notes_on_the_results": {"notes": ["VASP then ran HSE06 on three of the defect's structures and on the perfect cell, with the atoms held. Those are the states that were stable in r²SCAN or might become so, and the hybrid hasn't tested any other charge. The valence-band top is the perfect cell's highest level, moved by r²SCAN's step from its k-point to the true top, and the gap of 3.7 eV is HSE06's by our DFT code. These values leave out spin–orbit coupling, which narrows the ground state's gap by 0.03 eV.", "As the Fermi level rises through the gap, the defect's charge seems to go from +1 to −1. (+1/−1) isn't settled: at a charge of 0, the search for a trapped electron found only one that has at most a quarter of its orbital on any one atom, and whose depth this method can't give. Such a carrier can still be a small polaron that one atom shares with its neighbours. By r²SCAN or r²SCAN+rVV10, with the self-interaction taken out, most that we examined had over two thirds of their orbital on seven atoms. Whatever that state's energy, the charges +1 and −1 cross 2.82 eV above the valence-band top and 0.93 eV below the conduction-band bottom, so the donor level is at least that deep. The charge of −1 may not be stable at all, since the state at a charge of 0 may lie lower.", "Counting from the valence-band top, the study from r²SCAN's energies, in the same gap, has (+1/−1) unsettled at 2.80 eV.", "At a charge of +1, it has 1 O at 1.02 Å. At a charge of −1, it has 2 O at 1.14 to 1.28 Å, and one O atom has moved 0.7 Å towards it.", "In r²SCAN the lowest state at a charge of −1 came from the proton's own structure, and lies 1.29 eV below the best from the other starting structures.", "The remaining notes are on the crystal's structure and ground state.", "Without spin–orbit coupling, a wide gap in r²SCAN of an oxide of Bi is typically within about 10% of the measured edge of absorption."]}, "run_times": {"this_property": ["Our DFT code, r²SCAN single point (28 atoms, 30 k-points): 14 s on 16 vCPUs (AMD EPYC).", "Our DFT code, HSE06 single point with band energies (28 atoms, 30 k-points, bands at 5 k-points): 8.2 min on 16 vCPUs (AMD EPYC).", "Our DFT code, r²SCAN single point with band energies (28 atoms, 60 k-points, bands at 4 k-points): 24 s on 16 vCPUs (AMD EPYC).", "Our DFT code, r²SCAN DFPT Γ-point phonons, permittivity and Born charges with their ground state (28 atoms, 40 k-points, further k-points of its own for the field's response): 3.9 min on 16 vCPUs (AMD EPYC).", "Our DFT code, r²SCAN DFPT Γ-point phonons with their ground state (28 atoms, 168 k-points): 23 min on 16 vCPUs (AMD EPYC).", "pydefect, finite-size charge corrections, 22 runs: 2 to 4 s each on 4 vCPUs, summing to 65 s.", "Its runs, timed or not, include those on the perfect crystal, and the semilocal search for the defect's structures."]}}